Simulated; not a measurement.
{"series": "Wet etching by peracetic acid, as an oxidant, with 3 further water molecules: Ge–SiH₃, with SiH₃ or OSiH₃ on the centre", "what_changes": "the number of OSiH₃ groups on the centre", "about": "These values are gathered from the members' own records, and the series may have further members that aren't given here. A pair of members is compared in the methods that have both. The methods disagree on it if two put it in opposite orders, each by more than any stated margin, and it's otherwise too close to tell if one is within that margin. Signs are counted likewise. A percentage is null where the mean size is within the margin. Agreement between methods doesn't show that they're right.", "quantities": [{"quantity": "the free-energy barrier at 25 °C, in kJ/mol, as the largest rise from the separate reactants, their complex or an intermediate", "methods_and_checks": ["Each cluster is a free molecule, whose name gives the bond that breaks after a dash, or as atoms 1 and 2 of its SMILES, and one step's rate isn't a film's etch rate. The functionals' values are def2-TZVPD single points by PySCF 2.15.1, in SMD water unless another continuum is named, on B3LYP-D4's structures, which a learned potential proposed, and with B3LYP-D4's vibrations. Any CCSD(T) is Psi4 1.11's DLPNO, with MP2's correction to the basis limit and ωB97M-V's solvation. The separate reactants are the cluster alone, and the etchant with its waters, each at 1 mol/L but for water, which is pure. Every method's barrier is along the path whose top is the lowest found by ωB97M-V, though it may start from a minimum beside that path, and every method's highest free energy is on that same path, which needn't be the lowest by the other methods. These calculations missed their check against measurements. ωB97M-V's barriers are 13 kJ/mol (17%) off on average for molecules in water, and order 49 of 53 clearly different pairs rightly, but its differences are about as far off as the measured ones are large. Against films' etch rates it's 27 kJ/mol (30%) off for Si, Ge and their compounds, and 44 (54%) too low for metals' oxides. It orders only 24 of 35 clear pairs of films rightly, and wrongly makes nitride faster than silica in dilute HF, and Ge slower than Si in H₂O₂.", "In our oxidations by peroxides, ωB97M-V is on average 14 kJ/mol (about 12% of the barrier) above CCSD(T) at 100 highest saddles whose O–O is over 1.7 Å, by up to 49, but on average level with it at 292 shorter ones. So a barrier with a long O–O is probably too high, and its choice between two mechanisms with unlike O–O lengths is unreliable.", "The products' complex is the lowest oxidised form that was found, which may lie further steps beyond the last saddle."], "members": [{"member": "Ge(OSiH₃)(SiH₃)₂–SiH₃", "note": "Oxidation in several steps.", "ωB97M-V": 84.4, "PBE0-D3(BJ)": 78.4, "LC-ωPBE-D3(BJ)": 100.8, "ωB97M-V in C-PCM": 90.7}, {"member": "Ge(OSiH₃)₂(SiH₃)–SiH₃", "note": "Oxidation in several steps.", "ωB97M-V": 82.0, "PBE0-D3(BJ)": 77.6, "LC-ωPBE-D3(BJ)": 97.1, "ωB97M-V in C-PCM": 89.4}, {"member": "Ge(OSiH₃)₃–SiH₃", "note": "Oxidation in several steps.", "ωB97M-V": 56.2, "PBE0-D3(BJ)": 44.6, "r²SCAN-D4": 38.3, "ωB97M-V in C-PCM": 62.0}]}, {"quantity": "the path's highest free energy above the separate reactants at 25 °C, in kJ/mol", "methods_and_checks": ["Each cluster is a free molecule, whose name gives the bond that breaks after a dash, or as atoms 1 and 2 of its SMILES, and one step's rate isn't a film's etch rate. The functionals' values are def2-TZVPD single points by PySCF 2.15.1, in SMD water unless another continuum is named, on B3LYP-D4's structures, which a learned potential proposed, and with B3LYP-D4's vibrations. Any CCSD(T) is Psi4 1.11's DLPNO, with MP2's correction to the basis limit and ωB97M-V's solvation. The separate reactants are the cluster alone, and the etchant with its waters, each at 1 mol/L but for water, which is pure. Every method's barrier is along the path whose top is the lowest found by ωB97M-V, though it may start from a minimum beside that path, and every method's highest free energy is on that same path, which needn't be the lowest by the other methods. These calculations missed their check against measurements. ωB97M-V's barriers are 13 kJ/mol (17%) off on average for molecules in water, and order 49 of 53 clearly different pairs rightly, but its differences are about as far off as the measured ones are large. Against films' etch rates it's 27 kJ/mol (30%) off for Si, Ge and their compounds, and 44 (54%) too low for metals' oxides. It orders only 24 of 35 clear pairs of films rightly, and wrongly makes nitride faster than silica in dilute HF, and Ge slower than Si in H₂O₂.", "In our oxidations by peroxides, ωB97M-V is on average 14 kJ/mol (about 12% of the barrier) above CCSD(T) at 100 highest saddles whose O–O is over 1.7 Å, by up to 49, but on average level with it at 292 shorter ones. So a barrier with a long O–O is probably too high, and its choice between two mechanisms with unlike O–O lengths is unreliable.", "The products' complex is the lowest oxidised form that was found, which may lie further steps beyond the last saddle."], "members": [{"member": "Ge(OSiH₃)(SiH₃)₂–SiH₃", "ωB97M-V": 84.4, "PBE0-D3(BJ)": 78.4, "LC-ωPBE-D3(BJ)": 100.8, "ωB97M-V in C-PCM": 90.7}, {"member": "Ge(OSiH₃)₂(SiH₃)–SiH₃", "ωB97M-V": 82.0, "PBE0-D3(BJ)": 77.6, "LC-ωPBE-D3(BJ)": 97.1, "ωB97M-V in C-PCM": 89.4}, {"member": "Ge(OSiH₃)₃–SiH₃", "ωB97M-V": 47.8, "PBE0-D3(BJ)": 44.5, "r²SCAN-D4": 38.3, "ωB97M-V in C-PCM": 59.6}]}, {"quantity": "the free energy of the whole reaction with the neutral reagent, between separate molecules with no explicit water at 25 °C, in kJ/mol", "methods_and_checks": ["Each cluster is a free molecule, whose name gives the bond that breaks after a dash, or as atoms 1 and 2 of its SMILES, and one step's rate isn't a film's etch rate. The functionals' values are def2-TZVPD single points by PySCF 2.15.1, in SMD water unless another continuum is named, on B3LYP-D4's structures, which a learned potential proposed, and with B3LYP-D4's vibrations. Any CCSD(T) is Psi4 1.11's DLPNO, with MP2's correction to the basis limit and ωB97M-V's solvation. The separate reactants are the cluster alone, and the etchant with its waters, each at 1 mol/L but for water, which is pure.", "Against eight measured equilibria, ωB97M-V's net reactions are 28 kJ/mol (109%) too favourable for the four in which HF replaces a borate's OH, and 6 (47%) off on average for the rest."], "members": [{"member": "Ge(OSiH₃)(SiH₃)₂–SiH₃", "ωB97M-V": -442.3, "PBE0-D3(BJ)": -416.9, "r²SCAN-D4": -422.7, "LC-ωPBE-D3(BJ)": -435.6, "CCSD(T)": -445.7, "ωB97M-V in C-PCM": -440.3}, {"member": "Ge(OSiH₃)₂(SiH₃)–SiH₃", "ωB97M-V": -459.9, "PBE0-D3(BJ)": -435.2, "r²SCAN-D4": -441.3, "LC-ωPBE-D3(BJ)": -455.0, "CCSD(T)": -465.6, "ωB97M-V in C-PCM": -459.3}, {"member": "Ge(OSiH₃)₃–SiH₃", "ωB97M-V": -435.2, "PBE0-D3(BJ)": -414.7, "r²SCAN-D4": -419.9, "LC-ωPBE-D3(BJ)": -433.4, "CCSD(T)": -443.1, "ωB97M-V in C-PCM": -436.6}], "agreement": {"margin": 4.0, "all methods": {"on_each_member's_sign": {"agree": 3, "disagree": 0}, "on_each_pair's_order": {"agree": 2, "disagree": 0, "too_close_to_tell": 1}}, "PBE0-D3(BJ) against ωB97M-V": {"on_each_member's_sign": {"agree": 3, "disagree": 0}, "on_each_pair's_order": {"agree": 2, "disagree": 0, "too_close_to_tell": 1}, "mean_difference": 23.5, "mean_absolute_difference_as_percent_of_the_mean_size": 5.3, "mean_absolute_difference_in_changes_between_members_as_percent_of_their_mean_size": 19.8}, "r²SCAN-D4 against ωB97M-V": {"on_each_member's_sign": {"agree": 3, "disagree": 0}, "on_each_pair's_order": {"agree": 2, "disagree": 0, "too_close_to_tell": 1}, "mean_difference": 17.8, "mean_absolute_difference_as_percent_of_the_mean_size": 4.0, "mean_absolute_difference_in_changes_between_members_as_percent_of_their_mean_size": 17.4}, "LC-ωPBE-D3(BJ) against ωB97M-V": {"on_each_member's_sign": {"agree": 3, "disagree": 0}, "on_each_pair's_order": {"agree": 2, "disagree": 0, "too_close_to_tell": 1}, "mean_difference": 4.47, "mean_absolute_difference_as_percent_of_the_mean_size": 1.0, "mean_absolute_difference_in_changes_between_members_as_percent_of_their_mean_size": 19.8}, "CCSD(T) against ωB97M-V": {"on_each_member's_sign": {"agree": 3, "disagree": 0}, "on_each_pair's_order": {"agree": 2, "disagree": 0, "too_close_to_tell": 1}, "mean_difference": -5.67, "mean_absolute_difference_as_percent_of_the_mean_size": 1.3, "mean_absolute_difference_in_changes_between_members_as_percent_of_their_mean_size": 18.2}, "ωB97M-V in C-PCM against ωB97M-V": {"on_each_member's_sign": {"agree": 3, "disagree": 0}, "on_each_pair's_order": {"agree": 2, "disagree": 0, "too_close_to_tell": 1}, "mean_difference": 0.4, "mean_absolute_difference_as_percent_of_the_mean_size": 0.3, "mean_absolute_difference_in_changes_between_members_as_percent_of_their_mean_size": 13.8}}}]}